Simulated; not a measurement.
{"formula": "Mg2NiRh5B2", "space_group": "P4/mbm", "property": "magnetocrystalline anisotropy and orbital moments", "method": {"name": "r²SCAN with spin–orbit coupling, in the projected form, by second variation, summed by tetrahedra, without the spins' canting", "program": "dft", "known_error": "On 20 ferromagnetic metals in our tests, given their measured structures and orders, it had the measured easy direction for 16 and the anisotropy constant within a factor of two for 10, but another order can reverse its sign. r²SCAN has no unique form for spins that can tilt. On 60 random magnets with small cells, in the DFT code but with smearing, older PAW data and coarser k-meshes, the spin–orbit part in its multicollinear form, which we trust less, differed from the projected form's by a median of 21%, and had the other sign for 6."}, "notes": ["The anisotropy is for 0 K, and includes the dipolar energy. We haven't tested the orbital moments against measurements.", "An element's sites are numbered as they come in the structure.", "The remaining notes are on the crystal's structure and ground state.", "r²SCAN can give a metal moments that are too large, or that the real one lacks, and can choose the wrong order."], "values": {"anisotropy_constant_MJ_per_m3": 0.74, "anisotropy_energy_meV_per_magnetic_atom": 0.58, "easy_axis": "c", "direction_is_clear_of_the_k_point_error": true, "spin_magnetisation_T": 0.15, "orbital_moments_μB": {"spins along c": {"Ni": 0.114, "Rh1": 0.001, "Rh2": 0.003}, "spins along a": {"Ni": 0.105, "Rh1": 0.003, "Rh2": 0.008}}}, "structure": {"cell": {"a": 9.284, "c": 2.889}, "sites": [["Mg", "4g", 0.1763, 0.6763, 0], ["Ni", "2a", 0, 0, 0], ["Rh", "2c", 0, 0.5, 0.5], ["Rh", "8j", 0.0708, 0.2142, 0.5], ["B", "4g", 0.3728, 0.8728, 0]], "relaxed_in": "r²SCAN", "starting_structure": "a calculated one from the Materials Cloud three-dimensional crystals database, as copied in the data set Massive Atomic Diversity"}, "ground_state": {"method": "r²SCAN", "program": "dft", "energy_above_hull_meV_per_atom": 0, "magnetic_order": "ferromagnetic"}, "notes_on_the_results": {"notes": ["Spin–orbit coupling is added to the collinear state by second variation. In r²SCAN the spin moments within atomic spheres are Ni 1.03, Rh1 0.05, Rh2 0.16 μB.", "The easy axis is c. Spins at right angles to it, along a, cost 0.58 meV per magnetic atom more, so K = 0.74 MJ/m³, to within about 0.05 from the k-points and how they are summed.", "In meV per magnetic atom, the energy along a less that along c is made of +0.55 from spin–orbit coupling in second variation with smearing, +0.02 from removing the smearing and +0.01 from the dipolar fields between the atoms (without a sample's shape). Half the change in each element's spin–orbit energy is Mg +0.00, Ni +0.17, Rh +0.33, B +0.00. That splits what two elements cause together equally between them, and would add up to the first part if second order were exact.", "Orbital moments are means over a site's atoms, projected on orthogonalised (Löwdin) atomic orbitals, in second variation, and positive where parallel to the atom's spin.", "The anisotropy field 2|K|/M would be 12.6 T and the hardness 6.52, but no field, magnetic hardness or energy product is given as a value where μ₀M is under 0.2 T.", "The dipolar part is summed over the spin density of the run without spin–orbit coupling. It leaves out each atom's field on itself, taking an atom to be all the points that lie nearest to it.", "In its projected form, r²SCAN sees the spin density only along the direction that is being tested, so a tilt of the spins away from that direction has no exchange field. Symmetry lets the spins cant when they lie along some of these directions. The projected form leaves out the energy of that canting, which can exceed the whole anisotropy, and reverse its sign.", "By the DFT code's own check, the state without spin–orbit coupling may be unstable. No lower one was sought, and it could have another anisotropy.", "The finest k-mesh has 4,374 points. The directions' energies are summed on it by tetrahedra, which have no smearing but converge more slowly with the k-mesh. The density, the spin and orbital moments and the elements' shares have a Gaussian smearing of 0.1 eV. The PAW data and the cutoff, of 528 eV, are the defaults of the DFT code."]}, "run_times": {"this_property": ["r²SCAN single point (20 atoms, 162 k-points, spin-polarised): 53 s on 8 vCPUs (Intel Xeon).", "NumPy and SciPy, dipolar sum over the spin density: 12 s on 8 vCPUs (Intel Xeon).", "r²SCAN single point with force-theorem magnetic anisotropy, continued from the converged state, 2 runs (20 atoms, 162 k-points, spin-polarised): 8.5 min (1,296-point k-mesh for the non-self-consistent bands) and 20 min (4,374-point k-mesh for the non-self-consistent bands) on 8 vCPUs (Intel Xeon).", "Together these used 4.0 vCPU-hours."]}}